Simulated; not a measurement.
{"formula": "Ca6HfS8", "space_group": "Fm-3m", "property": "relaxed structure and formation energy", "method": {"name": "r²SCAN", "program": "dft", "known_error": "On compounds other than oxides and halides in our tests, it missed measured formation enthalpies by 0.06 eV per atom and volumes by 1.6% on average. Its competing phases and elements may have used one too. Put on one zero, their energies agreed within 0.13 meV per atom in nine of ten, but about one magnetic run in fifty ended in another state."}, "notes": ["A learned potential took the relaxation's first steps, and DFT finished it. No distortion of lower symmetry was looked for, except any that an order of spins or orbitals brings, so the crystal may be unstable against one.", "The values with spin–orbit coupling rest on a further run, with no atom moved. All the others leave it out.", "The hull is built from a list of measured and predicted phases of these elements, in the same method. Most of those were relaxed by a learned potential and then loosely by DFT, which in a few left the potential's cell as it was.", "In our tests the cohesive energies of 22 transition metals missed by 0.4 eV per atom on average, and a compound carries its elements' errors in proportion.", "A label such as S1 counts that element's sites, in the structure's order.", "The formation energy is relative to fcc Ca, hcp Hf and orthorhombic S₈.", "Our list of phases has no other structure of this formula, so none was compared.", "The gap in r²SCAN is typically 20 to 30% too narrow, by our tests."], "structure": {"cell": {"a": 11.3}, "sites": [["Ca", "24d", 0, 0.25, 0.25], ["Hf", "4a", 0, 0, 0], ["S", "8c", 0.25, 0.25, 0.25], ["S", "24e", 0.2283, 0, 0]], "relaxed_in": "r²SCAN", "before_relaxation": {"source": "a calculated one, made by putting other elements into a structure from the Materials Project or the Crystallography Open Database and relaxing it with the learned potential PET-OMat", "space_group": "Fm-3m", "cell": {"a": 11.341}, "sites": [["Ca", "24d", 0, 0.25, 0.25], ["Hf", "4a", 0, 0, 0], ["S", "8c", 0.25, 0.25, 0.25], ["S", "24e", 0.2279, 0, 0]]}}, "values": {"formation_energy_eV_per_atom": -2.338, "energy_above_hull_meV_per_atom": 0, "cohesive_energy_eV_per_atom": 5.17, "band_gap_eV": 2.68, "gap_is_direct": true, "least_direct_gap_eV": 2.68, "density_g_per_cm3": 3.11, "volume_Å3_per_atom": 24.05, "magnetic_order": "none", "formation_energy_with_spin_orbit_eV_per_atom": -2.338, "band_gap_with_spin_orbit_eV": 2.61, "least_direct_gap_with_spin_orbit_eV": 2.61, "dimensions_of_bonding": 3, "is_polar": false, "nearest_neighbours_Å": {"Hf–S": 2.58, "Ca–S": 2.82}, "neighbours": {"Ca": "6 S (2 at 2.82 and 4 at 2.84 Å) [CaS₆ octahedron, angles 80 to 100°]", "Hf": "6 S at 2.58 Å [HfS₆ octahedron]", "S1": "6 Ca at 2.82 Å", "S2": "1 Hf at 2.58 Å and 4 Ca at 2.84 Å"}, "shortest_distances_of_other_pairs_Å": {"Ca–Ca": 4.0, "Ca–Hf": 4.0}, "lowest_mixture_of_other_formulas": [{"formula": "CaS", "space_group": "Fm-3m", "share_of_atoms": 0.533, "formation_energy_eV_per_atom": -2.461, "structure_is_from": "the Materials Project"}, {"formula": "Ca2HfS4", "space_group": "Cmmm", "share_of_atoms": 0.467, "formation_energy_eV_per_atom": -2.182, "structure_is_by_analogy": true}], "energy_above_that_mixture_meV_per_atom": -8}, "notes_on_the_results": {"notes": ["Through its 6 S, Ca shares edges with 8 Ca and 2 Hf, and corners with 6 Ca (Ca–S–Ca 170 to 180°). Through its 6 S, Hf shares edges with 12 Ca.", "The relaxed crystal is itself among the listed phases, one built by analogy with a form of Ca₆HfO₈.", "No moments survive from a start with parallel spins.", "The band gap is direct, at Γ."]}, "run_times": {"relaxation_and_ground_state": ["The learned potential PET-MAD, first guess at the structure, which DFT may not use (15 atoms): 12 s on 4 vCPUs (AMD EPYC).", "r²SCAN single point, 3 runs (15 atoms): from 7 s (16 k-points) to 13 s (5×5×5 k-mesh) on 4 vCPUs (AMD EPYC), summing to 29 s.", "r²SCAN relaxation (15 atoms, 3×3×3 k-mesh, 4 steps): 12 s on 4 vCPUs (AMD EPYC).", "r²SCAN single point with band energies, 2 runs (15 atoms, 3×3×3 k-mesh): 9 s (bands at 2 k-points) and 26 s (bands at 20 k-points) on 4 vCPUs (AMD EPYC).", "r²SCAN+SOC single point with band energies (15 atoms, 16 k-points, bands at 6 k-points): 11 s on 16 vCPUs (AMD EPYC).", "Together these used 8.8 vCPU-minutes."]}}